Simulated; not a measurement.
{"formula": "Mn2Pd7Cu2", "space_group": "Imm2", "property": "altermagnetism and spin splitting", "method": {"name": "r²SCAN", "program": "The DFT code and BoltzTraP2 26.3.1", "known_error": "Its classing of a given order agreed with a second analysis for all 137 antiferromagnets in our tests, and r²SCAN overstated the largest splitting by 40% in the one metal that we set against photoemission (Yang et al., arXiv:2405.12575)."}, "notes": ["These values belong to the calculated collinear order, which may well not be the real one, and another order would have others.", "In the calculated order, spins are opposed in all of the Mn–Mn pairs at 4.12 Å and in none at 4.22 Å. The real crystal's pattern can be another.", "The remaining notes are on the crystal's structure and ground state.", "r²SCAN can give a metal moments that are too large, or that the real one lacks, and can choose the wrong order."], "caution": "Some of these results are doubtful; see the notes after them.", "structure": {"cell": {"a": 4.224, "b": 11.161, "c": 6.834}, "sites": [["Mn", "4d", 0, 0.2095, 0], ["Pd", "2a", 0, 0, 0.1624], ["Pd", "4d", 0, 0.1396, 0.4937], ["Pd", "4d", 0, 0.3498, 0.7077], ["Pd", "4d", 0, 0.3621, 0.2926], ["Cu", "2a", 0, 0, 0.7906], ["Cu", "2b", 0, 0.5, 0.9908]], "relaxed_in": "r²SCAN", "starting_structure": "a calculated one from the Alexandria database"}, "values": {"is_altermagnet": true, "largest_spin_moment_within_a_sphere_μB": 4.03, "wave_type": "d", "mean_splitting_in_the_top_1_eV_of_filled_states_eV": 0.027, "mean_splitting_in_the_bottom_1_eV_of_empty_states_eV": 0.051, "largest_splitting_in_those_filled_states_eV": 0.153, "largest_spin_polarisation_of_a_current_percent": null, "is_clearly_below_other_sorts_of_order": false, "best_other_order_less_best_altermagnet_meV_per_magnetic_atom": 2.1}, "ground_state": {"method": "r²SCAN", "program": "dft", "energy_above_hull_meV_per_atom": 95, "magnetic_order": "antiferromagnetic"}, "notes_on_the_results": {"notes": ["It is an altermagnet, of d-wave type. No translation or inversion takes one spin's atoms to the other's, but a twofold rotation does. So the two spins' bands are split, with a sign that changes across two surfaces through Γ. Of the orders that were searched, the best that isn't an altermagnet lies within 4 meV per Mn of it, which is too close to rank. That compares the best order of each sort on the structure and k-points of the search's rougher runs, and so leaves out what each gains by relaxing. An order that alternates from cell to cell is no altermagnet. For each of the 4 distinct ways to double the cell, the one that is most like this order was also run, with no atom moved from this order's own relaxed structure. The lowest of those, which alternates across the (010) planes, lies within 4 meV per Mn of it, which is too close to rank. The energy that is given for the best other order counts the lowest of the doubled cells too.", "The splittings leave out spin–orbit coupling, and are between each band and the same band of the other spin at its k-point. A mean splitting is over a mesh of 1,009 k-points that is skewed to keep off the planes where symmetry allows no splitting. The largest splitting found in the top 1 eV of the filled states is 0.15 eV, between −0.07 and +0.08 eV from the Fermi level, at a point near k = (0.17, 0.5, 0.5). Bands are paired in order of energy, which understates a splitting where they cross. By BoltzTraP2, at 300 K and with one relaxation time for both spins, a current is polarised by 5% at most, which is less than the k-mesh resolves. Here k is in the reciprocal axes of the conventional cell."]}, "run_times": {"this_property": ["r²SCAN single point with band energies, 2 runs (11 atoms, 576 k-points, bands at 252 k-points, spin-polarised): 37 s to 2.0 min each on 16 vCPUs.", "BoltzTraP2, band interpolation and Boltzmann transport for one spin (11 atoms, 8 bands, 352 irreducible k-points): 3 s on 16 vCPUs (Intel Xeon).", "r²SCAN single point, 5 runs (spin-polarised): from 15 s (11 atoms, 360 k-points) to 1.8 min (22 atoms, 180 k-points) on 16 vCPUs, summing to 6.1 min.", "Together these used 2.3 vCPU-hours."]}}